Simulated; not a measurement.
{"formula": "V4Mn5Ru", "space_group": "P4/mmm", "property": "magnetic moments under pressure", "method": {"name": "r²SCAN, from cells of slightly less and more volume with the shape and atoms relaxed, at 0 K", "program": "dft", "known_error": "In our tests of r²SCAN on three strongly magnetic metals, the net moment's fall with pressure was within 12% of the measured one in two of them, but three times too small in YFe₂, and in 29 crystals whose d ln m/d ln V was 1 or more, another meta-GGA found no magnetic order in half, and typically differed by a factor of two in the rest."}, "notes": ["r²SCAN can give V, Cr or Mn moments that are too large, or that the real metal lacks, and may then make it far too soft. In one test, on ten metals in which a third or more of the atoms were of those elements and had at least 1 μB, three bulk moduli were 24 to 43% below the measured ones, and the rest within 18%.", "The remaining notes are on the crystal's structure and ground state.", "r²SCAN can give a metal moments that are too large, or that the real one lacks, and can choose the wrong order.", "r²SCAN's large moments on V or Mn made several metals' volumes over 5% too large in our tests."], "values": {"log_moment_slope_with_log_volume": 1.64, "hydrostatic_bulk_modulus_GPa": 109}, "structure": {"cell": {"a": 2.992, "c": 14.934}, "sites": [["V", "2g", 0, 0, 0.0995], ["V", "2g", 0, 0, 0.2988], ["Mn", "1c", 0.5, 0.5, 0], ["Mn", "2h", 0.5, 0.5, 0.1996], ["Mn", "2h", 0.5, 0.5, 0.3988], ["Ru", "1b", 0, 0, 0.5]], "relaxed_in": "r²SCAN", "starting_structure": "a calculated one from the Alexandria database"}, "ground_state": {"method": "r²SCAN", "program": "dft", "energy_above_hull_meV_per_atom": 38, "magnetic_order": "ferrimagnetic"}, "notes_on_the_results": {"notes": ["With 2% less and more volume (steps of 0.02 in ln V), and the shape and atoms relaxed, in the same magnetic order, the pressure changes by +2.27 and −2.08 GPa, which is a bulk modulus of 109 GPa. Each 1% of volume changes a by 0.35% and c by 0.30%.", "The integral of the spin density's size, which is 2.53 μB per atom, changes by −3.37% when squeezed and by +3.18% when stretched, so d ln m/d ln V is 1.64. The net moment changes by −0.058 and +0.053 μB per formula unit."]}, "run_times": {"this_property": ["r²SCAN relaxation in a fixed cell, 5 runs (10 atoms, 676 k-points, spin-polarised): from 25 s (1 step) to 65 s (4 steps) on 16 vCPUs (Intel Xeon), summing to 3.6 min."]}}